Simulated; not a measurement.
{"formula": "ScZr2Co3", "space_group": "P-3m1", "property": "plasma frequency and Fermi velocity", "method": {"name": "r²SCAN", "program": "The DFT code and BoltzTraP2 26.3.1", "known_error": "In our tests on 28 metals, its plasma frequencies missed the measured ones by 13% in the median and were mostly too high, most of all in the magnets Fe and FeSn, at 1.7 and 2.6 times the measured."}, "notes": ["BoltzTraP2 interpolated the bands from 2234 irreducible k-points. The sums over the Fermi surface are at 300 K, without spin–orbit coupling. The plasma frequency is Drude's, unscreened. All electrons are taken to have one mean free path λ, which isn't calculated. Correlations that make electrons heavier are left out.", "These are the figures of the magnetic order that is given, and can change much with that order.", "The remaining notes are on the crystal's structure and ground state.", "r²SCAN can give a metal moments that are too large, or that the real one lacks, and can choose the wrong order."], "structure": {"cell": {"a": 4.508, "c": 11.044}, "sites": [["Sc", "2d", "1/3", "2/3", 0.1648], ["Zr", "1a", 0, 0, 0], ["Zr", "1b", 0, 0, 0.5], ["Zr", "2d", "1/3", "2/3", 0.6714], ["Co", "2c", 0, 0, 0.2518], ["Co", "2d", "1/3", "2/3", 0.419], ["Co", "2d", "1/3", "2/3", 0.9174]], "relaxed_in": "r²SCAN", "starting_structure": "a calculated one from the Alexandria database"}, "values": {"plasma_frequency_eV": 3.92, "rms_fermi_velocity_1e5_m_per_s": 4.77, "resistivity_times_mean_free_path_1e-16_ohm_m2": 15.9, "lowest_plasma_frequency_eV": 3.8, "highest_plasma_frequency_eV": 3.97, "resistivity_times_mean_free_path_along_best_axis_1e-16_ohm_m2": 15.4, "resistivity_times_mean_free_path_along_worst_axis_1e-16_ohm_m2": 17.0, "spin_polarisation_of_current_percent": 54}, "ground_state": {"method": "r²SCAN", "program": "dft", "energy_above_hull_meV_per_atom": 0, "magnetic_order": "ferromagnetic"}, "notes_on_the_results": {"notes": ["The plasma frequency is 3.97 eV in the ab plane and 3.80 along c, with a root mean square of 3.92.", "The resistivity times λ is 15.4 × 10⁻¹⁶ Ω m² in the ab plane and 17.0 along c, with a harmonic mean of 15.9.", "The mean plasma frequency is 3.44 eV for the majority spin and 1.87 eV for the minority spin, which add in squares. In these sums the two spins have 0.33 and 0.08 states per eV and atom, with root-mean-square velocities of 4.70 and 5.07 × 10⁵ m/s. With one relaxation time, the current's spin polarisation is 54%, in favour of the majority spin."]}, "run_times": {"this_property": ["r²SCAN single point with band energies, 14 runs (12 atoms, 605 k-points, spin-polarised): from 33 s (bands at 303 k-points) to 67 s (bands at 447 k-points) on 16 vCPUs, summing to 9.8 min.", "BoltzTraP2, band interpolation and Boltzmann transport, 5 runs (12 atoms): from 5 s (11 bands, 58 irreducible k-points) to 32 s (13 bands, 2,234 irreducible k-points) on 4 vCPUs (Intel Xeon), summing to 57 s.", "Together these used 2.7 vCPU-hours."]}}